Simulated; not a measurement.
{"formula": "InWO4", "space_group": "Cmmm", "property": "vacancy", "of": {"defect": "O vacancy", "site": ["O", "4i", 0, 0.318, 0], "charge": 0}, "method": {"name": "r²SCAN+U (U = 3 eV on W) supercell, relaxed in a fixed cell", "program": "dft", "known_error": ""}, "notes": ["It is in a ferromagnetic supercell of 96 atoms that repeats every 11.5 Å.", "With a U, the energy of elemental O has a shift that is fitted to measured formation enthalpies.", "In the compound the chemical potential of O is at most its element's, and wherever it is lower, the vacancy costs less by as much.", "Only the neutral defect was calculated, though in a crystal with a gap a charged one may cost less.", "An element's sites are numbered in the order in which the structure lists them.", "The values leave out spin–orbit coupling.", "The remaining notes are on the crystal's structure and ground state.", "The gap in r²SCAN+U may be too narrow, but a U on Mo or W can also open a gap in a crystal that is really a metal.", "The magnetic orders were compared without spin–orbit coupling, which is strong on W, and can change which is lowest.", "r²SCAN+U can choose the wrong magnetic order, or give one to a crystal that really has none.", "A U can give moments to a compound with one d electron that really has none, as it does the metal SrVO₃, and VO₂, whose ions really pair."], "caution": "Some of these results are doubtful; see the notes after them.", "values": {"formation_energy_with_its_atom_put_in_its_element_eV": 5.1, "element_as": "O₂'s fitted energy", "change_of_net_moment_muB": 0.0}, "structure": {"cell": {"a": 6.641, "b": 6.765, "c": 3.235}, "sites": [["In", "2a", 0, 0, 0], ["W", "2c", 0.5, 0, 0.5], ["O", "4h", 0.2141, 0, 0.5], ["O", "4i", 0, 0.318, 0]], "relaxed_in": "r²SCAN+U (U = 3 eV on W)", "starting_structure": "a calculated one, made by putting other elements into a structure from the Materials Project or the Crystallography Open Database and relaxing it with the learned potential PET-OMat"}, "ground_state": {"method": "r²SCAN+U", "program": "dft", "energy_above_hull_meV_per_atom": 0, "magnetic_order": "ferromagnetic", "kind_of_order_is_decided_in_this_method": false}, "notes_on_the_results": {"notes": ["Of the sites that DFT relaxed, the cheapest is O2.", "Relaxing moves the nearest atoms: 2 W by 0.06 Å outwards; 1 In by 0.76 Å inwards. The distances that shorten by 0.4 Å or more, to under 3.6 Å, are 2 In–W from 3.75 to 3.14 Å and 4 In–O from 4.20 to 3.54 Å.", "The crystal's gap in r²SCAN+U is 2.06 eV, and the vacancy leaves no level deep in it, and no free electrons or holes. Its filled levels lie in the valence band or near it, so any electrons that it frees lie that low, which doesn't rule out a deep donor.", "Taken as a simple anion's, the vacancy frees two electrons. A U can hold them on single atoms, so relaxations were started with them on chosen atoms, and with none chosen. In the lowest, no single atom with a U takes up much of them. Every start ended in that state. Other placements may be lower.", "A learned potential (PET-OMat) gave DFT its first guesses, and found no other low minimum by pushing the atoms around this vacancy. Also relaxed: O1, 0.07 eV higher (its largest move is In's 0.34 Å).", "The remaining notes are on the crystal's structure and ground state.", "The magnetic order is undecided, since the lowest states are too close to rank with confidence.", "The gap depends on the order: in r²SCAN+U and on the same k-points, another state, with opposed spins and no net moment, has a gap that is 0.12 eV wider.", "A U works against bonds between atoms of Mo or W, and favours moments in their place. In this crystal, atoms of Mo or W have moments, and their polyhedra share edges or faces. Not all such neighbours really bond. But if these do, their moments, their couplings and the gap may be false, and a form with shorter bonds may be more stable. An oxide may also seem much more stable than it is: of 36 with such moments, the U lowered the energy above the hull in 28, and by over 100 meV per atom in 11."]}, "run_times": {"this_property": ["The learned potential PET-OMat, relaxations of a supercell with a vacancy (95 atoms, 2 defect positions): 90 s on 16 vCPUs (AMD EPYC).", "r²SCAN+U relaxation in a fixed cell, 7 runs (4 k-points, spin-polarised): from 41 s (96 atoms, 5 steps) to 2.2 min (95 atoms, 9 steps) on 16 vCPUs (AMD EPYC), summing to 8.5 min.", "r²SCAN+U single point, 2 runs (6 atoms, spin-polarised): 6 s (64 k-points) and 9 s (256 k-points) on 4 vCPUs (AMD EPYC).", "r²SCAN+U single point, 4 runs (95 atoms, 16 k-points, spin-polarised): 58 to 69 s each on 16 vCPUs (AMD EPYC), summing to 4.2 min.", "Together these used 3.8 vCPU-hours.", "Its runs, timed or not, include those on the perfect crystal, but not any shared ones behind its element's energy."]}}